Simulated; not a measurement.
{"subject": "A step of wet etching: the Si–O bond of Si(CH₃)₂(OH)–OSi(OH)₃, attacked in water by H₃O⁺ (hydrolysis), with 3 further water molecules", "context": "The cluster is a free molecule that stands for one site of a low-k organosilicate, with no lattice to hold it. The etchant is met in acid baths. Clusters and etchants are crossed systematically, so this needn't be a workable etch, and one step's rate isn't a film's etch rate.", "cluster_smiles": "C[Si:1](C)(O)[O:2][Si](O)(O)O", "etchant_smiles": "[OH3+:3]", "numbered_atoms": "1 is the centre, 2 leaves it, and 3 or an atom like it attacks. Protons on N, O, S and halogens are free to move, so the names are of the starting forms.", "total_charge": 1, "method": {"search": "A learned potential (OrbMol-v2), with a correction for the solvent that we fitted to DFT, searched at random for the complexes, intermediates and saddles, with protons passing directly or by way of the other molecules. It kept only paths on which the named etchant breaks the named bond, though a water may bind the centre too, and which leave the cluster's other bonds whole. So an attack by another of the molecules, on another bond or on a capping group may be faster. Most of that search ran on a quicker network that we taught to copy the potential, which then refined the lowest. All structures are closed shells, so no path by way of radicals, or of the solid's own electrons and holes, was searched.", "structures_and_vibrations": "B3LYP-D4 in PySCF, in a C-PCM continuum of water with SMD's radii (but at least 2 Å for metals), then converged the lowest candidates, followed each saddle downhill to both its ends by relaxations in short steps, and gave the vibrations, by differences of its forces. Its basis is def2-SVP on H to F, and def2-TZVP on heavier atoms without the main groups' f functions, with diffuse functions on N, chalcogens and halogens. Every structure, vibration and energy here is from DFT or beyond. ", "energies": "Final energies are single points by PySCF, in the def2-TZVPD basis with density fitting, in SMD's continuum of water at 25 °C, with SMD18's radii for Br and I and at least 2 Å for each metal. Elements past Kr have def2's scalar-relativistic core potentials, and there is no other relativity, no spin–orbit coupling and no counterpoise correction. The second continuum is C-PCM, with 1.2 times the van der Waals radii (1.32 Å for H, and at least 2.4 Å for metals) and no surface tensions. The values in a vacuum are on the same structures. There most ions with two or more negative charges don't bind their last electrons, which only the basis holds in. CCSD(T) is a composite estimate of its basis limit in a vacuum, with ωB97M-V's solvation energy added: Hartree–Fock in quadruple zeta, MP2's correlation extrapolated from triple and quadruple zeta (both by PySCF), and Psi4's DLPNO-CCSD(T) less its local MP2 in triple zeta, with its normal cut-offs, but for a tight one on pairs and looser ones on triples. The bases are jun-cc-pV(n+d)Z for H, B to F and Al to Cl, cc-pwCVnZ for the d block, and aug-cc-pwCVnZ less its highest diffuse shell for the heavier p block, with core potentials from Cu on. The d block's outer cores and the heavier p block's d shells are correlated, and other cores are frozen. On 14 small reactions of ours, the local approximation was 0.014 eV (0.6% of their mean size) from canonical CCSD(T) on average, and at most 0.04 eV (3%), and bound every complex a little too weakly.", "charges_and_bond_orders": "Charges, Wiberg's bond orders (both in intrinsic atomic orbitals) and frontier levels are ωB97M-V's in SMD. Atoms are numbered by their lines in that point's own structure, and angles are in degrees.", "free_energies": "A free energy adds to each method's energy the zero-point and thermal terms of a rigid rotor and harmonic oscillator, with Grimme's free-rotor entropy for soft modes, at 1 mol/L. Each state is the lowest arrangement that was found for it, with no symmetry number or entropy of conformers, so values are for one bond. Changes of conformer and of hydrogen bonds, the moves of protons away from an intermediate's centre or within the reactants' and products' complexes, and a metal's uptake of water are all taken to be fast.", "barriers_and_rates": "The barrier is the largest rise in free energy along the path, from the separate reactants, their complex, or any intermediate that is reached before that rise's top. B3LYP-D4, with estimated thermal terms, judges which minima off the path are so reached. But where such a minimum seemed deep enough to raise the barrier, and its way in lay within about 30 kJ/mol of that top, ωB97M-V at 25 °C settles it for all methods. Every method's barrier is along the path that is lowest by ωB97M-V, which needn't be its own lowest. Rates are Eyring's, with no tunnelling or recrossing. The continuum is that of pure water at 25 °C at every temperature, which is a rough stand-in for a hot or concentrated bath, and its own entropy is counted in the energy. Bringing molecules together costs a gas's entropy here, so a barrier from the separate reactants probably grows too fast with temperature, by roughly 15 kJ/mol in 100 K, and these rates give no reliable activation energy."}, "known_errors": "These calculations missed their check against measurements, in every method. On 31 measured rates of molecules in water, ωB97M-V's barriers are 13 kJ/mol (17%) off on average, which is over a hundredfold in rate. It orders 49 of 53 clearly different pairs of molecules' rates rightly, but its differences are about as far off as the measured ones are large. Against 19 etch rates of Si, Ge and their compounds, each taken as one site's barrier, it's 27 kJ/mol (30%) off, and orders only 16 of 21 clear pairs rightly, so it doesn't predict selectivities. Its 22 activation energies are 30 kJ/mol (51%) too low on average. No molecule tested an oxidation, fluoride's attack on Si, or any bond of Si or Ge but Si–O, and nothing tested HfO₂, ZrO₂, a low-k film or any III–V compound but AlN. For Si–O bonds, ωB97M-V's barriers are 13 kJ/mol (19%) too high on average for four methylsiloxanes with H₃O⁺ and OH⁻, but 30 (30%) too low against six etch rates of silica. H₃O⁺ has to stay beside the bond, and one of its own few waters attacks, so its barrier is probably higher than in a bath. Water's own path also runs in such a bath, so a barrier above water's doesn't mean that this etchant slows the step. In our own tests, three new searches in place of the one, with an earlier and less thorough way of following them up, moved 102 barriers by 4 kJ/mol (6%) on average, 13 of them by over 10, and by at most 26. Converging and vibrating the structures again in a triple-zeta basis on every atom moved 21 smaller cases' barriers by 1.2 kJ/mol (1.4%) on average, and by at most 4. The forces leave out the grid's response. Adding it, on a finer grid, moved 34 structures' free energies by 0.3 kJ/mol on average (0.4% of a typical barrier), and by at most 3.", "separate_reactants": {"about": "The zero of every level is the cluster alone at 1 mol/L, and the etchant together with its waters at 1 mol/L, each in the continuum.", "cluster": {"centre": "Si2", "centre's_charge": 1.74, "centre's_neighbours": [{"atoms": "Si2–O5", "group": "O(Si), which leaves", "length_ang": 1.662, "bond_order": 0.69, "charge": -1.02, "hydrogen_bonds_accepted": 0}, {"atoms": "Si2–C1", "group": "CH₃", "length_ang": 1.854, "bond_order": 0.81, "charge": -0.94, "angle_from_the_leaving_atom": 108}, {"atoms": "Si2–C3", "group": "CH₃", "length_ang": 1.847, "bond_order": 0.83, "charge": -0.92, "angle_from_the_leaving_atom": 108}, {"atoms": "Si2–O4", "group": "OH", "length_ang": 1.663, "bond_order": 0.75, "charge": -0.91, "hydrogen_bonds_accepted": 0, "angle_from_the_leaving_atom": 109}], "highest_filled_eV": -10.476, "lowest_empty_eV": 0.601}, "etchant_with_its_waters": {"molecules": "H₃O⁺ + 3 H₂O", "highest_filled_eV": -12.24, "imaginary_modes_counted_as_real_per_cm": ["30i"]}}, "mechanism": "associative: the centre takes a new group, and the bond breaks afterwards", "lowest_path_found": [{"point": "the reactants' complex", "molecules": "Si₂C₂H₁₀O₅ + H₃O⁺ + 3 H₂O", "energy_without_thermal_terms_by_ωB97M-V_kJ_per_mol": -53.4, "centre": "Si2", "centre's_charge": 1.73, "centre's_neighbours": [{"atoms": "Si2–O5", "group": "O(Si), which leaves", "length_ang": 1.658, "bond_order": 0.7, "charge": -1.01, "hydrogen_bonds_accepted": 0}, {"atoms": "Si2–C1", "group": "CH₃", "length_ang": 1.849, "bond_order": 0.83, "charge": -0.92, "angle_from_the_leaving_atom": 108}, {"atoms": "Si2–C3", "group": "CH₃", "length_ang": 1.845, "bond_order": 0.84, "charge": -0.92, "angle_from_the_leaving_atom": 109}, {"atoms": "Si2–O4", "group": "OH", "length_ang": 1.677, "bond_order": 0.71, "charge": -0.86, "hydrogen_bonds_accepted": 1, "angle_from_the_leaving_atom": 107}]}, {"point": "saddle 1", "what": "Between the two ends of its descents, Si2–O13 forms and H24 moves from O11 to O5.", "unstable_mode_per_cm": "436i", "that_mode_mostly_changes": ["O11–H24", "O5–H24"], "free_energy_at_25_C_kJ_per_mol": {"ωB97M-V": 83.7, "PBE0-D3(BJ)": 86.3, "r²SCAN-D4": 82.9, "LC-ωPBE-D3(BJ)": 87.6, "ωB97M-V in C-PCM": 83.3}, "energy_without_thermal_terms_by_ωB97M-V_kJ_per_mol": 24.7, "note": "By ωB97M-V, with the thermal terms, it lies under a neighbouring minimum, and so is no barrier from that side.", "centre": "Si2", "centre's_charge": 1.68, "centre's_neighbours": [{"atoms": "Si2–O5", "group": "OH(Si), which leaves", "length_ang": 1.822, "bond_order": 0.47, "charge": -0.9, "hydrogen_bonds_accepted": 0}, {"atoms": "Si2–C1", "group": "CH₃", "length_ang": 1.856, "bond_order": 0.83, "charge": -0.91, "angle_from_the_leaving_atom": 97}, {"atoms": "Si2–C3", "group": "CH₃", "length_ang": 1.858, "bond_order": 0.83, "charge": -0.91, "angle_from_the_leaving_atom": 98}, {"atoms": "Si2–O4", "group": "OH", "length_ang": 1.668, "bond_order": 0.74, "charge": -0.88, "hydrogen_bonds_accepted": 0, "angle_from_the_leaving_atom": 89}, {"atoms": "Si2–O13", "group": "OH₂", "length_ang": 2.251, "bond_order": 0.23, "charge": -0.73, "hydrogen_bonds_accepted": 0, "angle_from_the_leaving_atom": 170}], "other_changing_bonds": [{"atoms": "O5–H24", "length_ang": 1.168, "bond_order": 0.45}, {"atoms": "O11–H24", "length_ang": 1.252, "bond_order": 0.38}]}, {"point": "intermediate 1", "what": "an adduct", "molecules": "Si₂C₂H₁₃O₆⁺ + 3 H₂O", "free_energy_at_25_C_kJ_per_mol": {"ωB97M-V": 86.3, "PBE0-D3(BJ)": 90.2, "r²SCAN-D4": 88.6, "LC-ωPBE-D3(BJ)": 90.4, "ωB97M-V in C-PCM": 84.4}, "energy_without_thermal_terms_by_ωB97M-V_kJ_per_mol": 17.9, "centre": "Si2", "centre's_charge": 1.67, "centre's_neighbours": [{"atoms": "Si2–O5", "group": "OH(Si), which leaves", "length_ang": 1.932, "bond_order": 0.37, "charge": -0.85, "hydrogen_bonds_accepted": 0}, {"atoms": "Si2–C1", "group": "CH₃", "length_ang": 1.858, "bond_order": 0.83, "charge": -0.91, "angle_from_the_leaving_atom": 92}, {"atoms": "Si2–C3", "group": "CH₃", "length_ang": 1.86, "bond_order": 0.83, "charge": -0.91, "angle_from_the_leaving_atom": 93}, {"atoms": "Si2–O4", "group": "OH", "length_ang": 1.672, "bond_order": 0.73, "charge": -0.88, "hydrogen_bonds_accepted": 0, "angle_from_the_leaving_atom": 84}, {"atoms": "Si2–O13", "group": "OH₂", "length_ang": 2.001, "bond_order": 0.35, "charge": -0.7, "hydrogen_bonds_accepted": 0, "angle_from_the_leaving_atom": 170}]}, {"point": "saddle 2", "what": "Between the two ends of its descents, Si2–O5 breaks.", "unstable_mode_per_cm": "79i", "that_mode_mostly_changes": ["Si2–O5"], "free_energy_at_25_C_kJ_per_mol": {"ωB97M-V": 95.1, "PBE0-D3(BJ)": 101.9, "r²SCAN-D4": 100.0, "LC-ωPBE-D3(BJ)": 102.9, "ωB97M-V in C-PCM": 93.4}, "energy_without_thermal_terms_by_ωB97M-V_kJ_per_mol": 21.9, "centre": "Si2", "centre's_charge": 1.66, "centre's_neighbours": [{"atoms": "Si2–O5", "group": "OH(Si), which leaves", "length_ang": 2.239, "bond_order": 0.21, "charge": -0.88, "hydrogen_bonds_accepted": 0}, {"atoms": "Si2–C1", "group": "CH₃", "length_ang": 1.858, "bond_order": 0.85, "charge": -0.9, "angle_from_the_leaving_atom": 85}, {"atoms": "Si2–C3", "group": "CH₃", "length_ang": 1.846, "bond_order": 0.87, "charge": -0.9, "angle_from_the_leaving_atom": 87}, {"atoms": "Si2–O4", "group": "OH", "length_ang": 1.654, "bond_order": 0.77, "charge": -0.9, "hydrogen_bonds_accepted": 0, "angle_from_the_leaving_atom": 83}, {"atoms": "Si2–O12", "group": "OH₂", "length_ang": 1.902, "bond_order": 0.42, "charge": -0.68, "hydrogen_bonds_accepted": 0, "angle_from_the_leaving_atom": 175}]}, {"point": "the products' complex", "molecules": "SiC₂H₈O₂ + SiH₄O₄ + H₃O⁺ + 2 H₂O", "energy_without_thermal_terms_by_ωB97M-V_kJ_per_mol": -30.8, "centre": "Si2", "centre's_charge": 1.73, "centre's_neighbours": [{"atoms": "Si2–O5", "group": "OH(Si), which leaves", "length_ang": 3.769, "bond_order": 0, "charge": -0.92, "hydrogen_bonds_accepted": 0}, {"atoms": "Si2–C1", "group": "CH₃", "length_ang": 1.848, "bond_order": 0.83, "charge": -0.93}, {"atoms": "Si2–C3", "group": "CH₃", "length_ang": 1.845, "bond_order": 0.84, "charge": -0.92}, {"atoms": "Si2–O4", "group": "OH", "length_ang": 1.658, "bond_order": 0.76, "charge": -0.88, "hydrogen_bonds_accepted": 1}, {"atoms": "Si2–O13", "group": "OH", "length_ang": 1.703, "bond_order": 0.65, "charge": -0.84, "hydrogen_bonds_accepted": 2}]}], "barrier": {"range_over_the_methods_kJ_per_mol": 9.5, "that_range_as_percent_of_ωB97M-V's_barrier": 10, "by_ωB97M-V_it_runs": "from the separate reactants to saddle 2", "its_parts_by_ωB97M-V_kJ_per_mol": {"energy_in_a_vacuum": 11.3, "the_continuum": 10.6, "zero_point_energy": 14.3, "thermal_enthalpy": -3.7, "minus_T_times_entropy": 62.6}, "the_same_rise_by_the_structures'_B3LYP-D4_kJ_per_mol": 104.1}, "rates": [{"celsius": 25, "barrier_by_ωB97M-V_kJ_per_mol": 95.1, "log10_of_the_rate_per_second_with_1_mol_per_L_of_etchant": {"ωB97M-V": -3.9, "PBE0-D3(BJ)": -5.1, "r²SCAN-D4": -4.7, "LC-ωPBE-D3(BJ)": -5.2, "ωB97M-V in C-PCM": -3.6}, "log10_of_the_dilute_rate_constant_from_the_separate_reactants_by_ωB97M-V_L_per_mol_s": -3.9}, {"celsius": 80, "barrier_by_ωB97M-V_kJ_per_mol": 106.5, "log10_of_the_rate_per_second_with_1_mol_per_L_of_etchant": {"ωB97M-V": -2.9, "PBE0-D3(BJ)": -3.9, "r²SCAN-D4": -3.6, "LC-ωPBE-D3(BJ)": -4.0, "ωB97M-V in C-PCM": -2.6}}, {"celsius": 160, "barrier_by_ωB97M-V_kJ_per_mol": 122.8, "log10_of_the_rate_per_second_with_1_mol_per_L_of_etchant": {"ωB97M-V": -1.9, "PBE0-D3(BJ)": -2.7, "r²SCAN-D4": -2.4, "LC-ωPBE-D3(BJ)": -2.8, "ωB97M-V in C-PCM": -1.6}}], "net_reaction": {"about": "That bond's reaction with the neutral reagent, between separate molecules in the continuum with no explicit water, each at 1 mol/L but for water, which is pure. Against eight measured equilibria, ωB97M-V's net reactions are 28 kJ/mol (109%) too favourable for the four in which HF replaces a borate's OH, and 6 (47%) off on average for the rest.", "smiles": "C[Si](C)(O)O[Si](O)(O)O + O >> C[Si](C)(O)O + O[Si](O)(O)O", "free_energy_at_25_C_kJ_per_mol": {"ωB97M-V": 3.6, "PBE0-D3(BJ)": 4.1, "r²SCAN-D4": 2.8, "LC-ωPBE-D3(BJ)": 6.0, "CCSD(T)": 4.8, "ωB97M-V in C-PCM": 3.8}}, "other_saddles_or_held_points": {"about": "These are the structures' own B3LYP-D4 energies, with no thermal terms, above the reactants' complex. None is on the paths above.", "list": [{"between": ["the reactants' complex", "an adduct"], "is_a_saddle": true, "energy_kJ_per_mol": 61.7, "changing_bonds_ang": ["Si–O 2.50", "O–H 1.06", "O–H 1.45"]}, {"between": ["the reactants' complex", "the products' complex"], "is_a_saddle": true, "energy_kJ_per_mol": 112.5, "changing_bonds_ang": ["Si–O 1.90", "Si–O 2.05", "O–H 1.20", "O–H 1.23", "O–H 1.66"]}]}, "starts_in_the_search": 9270, "series": ["Si–OSi(OH)₃, with OH or CH₃ on the centre, in which what changes is the number of CH₃ groups on the centre", "Si(CH₃)₂(OH)–OSi(OH)₃ with each etchant"], "structures_ang": {"the separate cluster": ["C -1.664 -0.910 -0.909", "Si -0.619 0.606 -0.690", "C -1.565 2.160 -0.373", "O 0.305 0.890 -2.043", "O 0.395 0.354 0.603", "Si 1.507 -0.629 1.241", "O 2.717 0.199 1.962", "O 0.925 -1.511 2.490", "O 2.026 -1.560 -0.007", "H -2.238 -1.118 0.008", "H -1.037 -1.790 -1.127", "H -2.376 -0.781 -1.740", "H -0.884 3.019 -0.255", "H -2.253 2.375 -1.207", "H -2.163 2.066 0.548", "H 0.799 0.147 -2.421", "H 3.251 0.804 1.426", "H 0.165 -2.091 2.334", "H 2.707 -2.229 0.160"], "the reactants' complex": ["C -1.716 2.079 -2.060", "Si -0.285 1.093 -1.432", "C 1.193 1.051 -2.537", "O 0.233 1.705 0.041", "O -0.812 -0.455 -1.155", "Si -1.046 -1.676 -0.128", "O -1.230 -1.142 1.405", "O -2.348 -2.482 -0.700", "O 0.261 -2.675 -0.045", "O 0.847 -0.685 3.151", "O -1.875 1.459 1.784", "O 2.163 0.513 1.316", "O 2.776 -1.476 -0.163", "H -1.417 3.121 -2.259", "H -2.102 1.645 -2.997", "H -2.537 2.089 -1.324", "H 2.001 0.453 -2.087", "H 1.572 2.070 -2.718", "H 0.933 0.603 -3.509", "H -0.474 1.784 0.727", "H -1.588 -0.229 1.554", "H -2.684 -3.244 -0.204", "H 0.292 -3.440 -0.641", "H 1.936 -1.992 -0.134", "H 0.094 -1.008 2.601", "H 1.295 -1.480 3.478", "H -2.724 1.811 1.471", "H -1.802 1.742 2.710", "H 1.680 0.056 2.104", "H 1.444 1.020 0.803", "H 3.447 -2.049 0.241", "H 2.472 -0.263 0.709"], "saddle 1": ["C 1.068 0.811 -2.108", "Si -0.299 0.401 -0.922", "C -1.058 -1.295 -0.941", "O -1.103 1.630 -0.131", "O 0.750 0.193 0.553", "Si 0.679 1.092 1.963", "O 1.848 0.593 2.960", "O -0.774 0.859 2.677", "O 1.022 2.661 1.670", "O -4.204 0.205 -1.776", "O 2.344 -1.624 0.436", "O 2.534 -2.056 3.073", "O -1.742 0.956 -2.557", "H 1.894 0.094 -1.966", "H 0.763 0.784 -3.163", "H 1.461 1.815 -1.882", "H -1.282 -1.632 -1.963", "H -0.384 -2.026 -0.470", "H -2.000 -1.287 -0.370", "H -1.740 2.156 -0.633", "H 2.048 -0.365 3.089", "H -1.548 1.065 2.128", "H 0.419 3.121 1.064", "H 1.535 -0.670 0.490", "H -4.145 -0.689 -1.402", "H -4.895 0.144 -2.454", "H 3.195 -1.312 0.084", "H 2.513 -1.910 1.376", "H 3.391 -2.244 3.488", "H 1.913 -2.698 3.455", "H -1.531 0.562 -3.417", "H -2.673 0.668 -2.350"], "intermediate 1": ["C 0.972 0.930 -2.182", "Si -0.404 0.348 -1.077", "C -0.817 -1.462 -0.964", "O -1.280 1.435 -0.156", "O 0.755 0.285 0.468", "Si 0.603 1.206 1.863", "O 1.843 0.878 2.844", "O -0.799 0.814 2.607", "O 0.751 2.793 1.518", "O -4.142 -0.229 -1.907", "O 2.636 -1.410 0.422", "O 2.695 -1.685 3.155", "O -1.759 0.666 -2.514", "H 0.723 0.873 -3.252", "H 1.219 1.977 -1.941", "H 1.876 0.329 -2.001", "H -1.123 -1.872 -1.938", "H 0.040 -2.043 -0.592", "H -1.651 -1.605 -0.257", "H -1.988 1.938 -0.582", "H 2.122 -0.052 3.030", "H -1.588 0.880 2.044", "H 0.082 3.165 0.923", "H 1.525 -0.413 0.423", "H -4.073 -0.870 -1.180", "H -4.725 0.469 -1.567", "H 2.735 -1.671 1.369", "H 2.365 -2.216 -0.047", "H 2.082 -2.314 3.570", "H 3.538 -1.802 3.623", "H -1.528 0.326 -3.395", "H -2.689 0.329 -2.307"], "saddle 2": ["C 1.228 -0.641 -0.898", "Si -0.115 0.641 -0.830", "C -1.368 0.874 -2.166", "O -0.525 1.350 0.607", "O -1.400 -1.026 -0.065", "Si -1.614 -1.213 1.566", "O -2.358 -2.628 1.890", "O -2.549 0.022 2.096", "O -0.196 -1.346 2.354", "O 1.478 0.927 2.378", "O 3.087 1.966 0.302", "O 1.067 2.033 -1.362", "O -1.535 -3.134 -1.628", "H 1.512 -0.952 0.118", "H 2.127 -0.271 -1.413", "H 0.865 -1.533 -1.428", "H -2.349 1.101 -1.723", "H -1.092 1.687 -2.854", "H -1.470 -0.055 -2.749", "H 0.176 1.398 1.301", "H -3.246 -2.785 1.537", "H -2.247 0.887 1.765", "H 0.436 -0.596 2.390", "H -1.426 -1.839 -0.655", "H 2.211 1.225 1.797", "H 1.575 1.418 3.209", "H 3.825 1.432 -0.035", "H 3.478 2.826 0.530", "H 1.895 2.092 -0.778", "H 0.697 2.931 -1.427", "H -0.975 -3.862 -1.313", "H -1.194 -2.928 -2.514"], "the products' complex": ["C 2.767 -2.089 0.775", "Si 0.980 -1.632 0.894", "C -0.116 -2.902 1.660", "O 0.332 -1.240 -0.580", "O -1.900 0.612 1.826", "Si -2.398 0.852 0.289", "O -2.282 -0.462 -0.665", "O -3.987 1.213 0.286", "O -1.460 2.082 -0.299", "O -0.866 2.072 -2.936", "O 1.406 0.907 -1.945", "O 1.061 2.032 0.328", "O 0.847 -0.169 1.756", "H 3.196 -2.240 1.780", "H 2.889 -3.026 0.207", "H 3.342 -1.297 0.269", "H 0.201 -3.113 2.694", "H -1.161 -2.555 1.682", "H -0.073 -3.844 1.089", "H 0.791 -0.571 -1.143", "H -1.374 -0.849 -0.731", "H -4.296 2.012 0.738", "H -1.352 2.144 -1.285", "H 0.671 1.311 -2.468", "H 1.252 -0.122 2.638", "H -1.444 1.530 -3.498", "H 2.203 0.936 -2.496", "H -0.954 0.391 1.964", "H 0.065 2.184 0.176", "H 1.364 1.659 -0.580", "H -0.801 2.930 -3.387", "H 1.096 1.245 0.961"]}, "run_times": ["search by a learned potential (OrbMol-v2) plus a model of solvation (32 atoms): 841 s on 32 vCPUs (AMD EPYC).", "convergence of saddles, with the descents to their ends, by B3LYP-D4 in C-PCM water, in PySCF, 6 runs (32 atoms): 143 to 1,324 s each on 16 vCPUs (AMD EPYC, Intel Xeon).", "relaxation of the lowest candidates by B3LYP-D4 in C-PCM water, in PySCF, 4 runs (32 atoms): 216 to 625 s each on 16 vCPUs (AMD EPYC, Intel Xeon).", "vibrations by B3LYP-D4 in C-PCM water, in PySCF, 5 runs (32 atoms): 709 to 1,746 s each on 32 vCPUs (AMD EPYC, Intel Xeon).", "def2-TZVPD single points in PySCF, in four functionals in SMD water, and in ωB97M-V also in C-PCM and a vacuum, 8 runs (32 atoms): 712 to 941 s each on 8 vCPUs (AMD EPYC, Intel Xeon).", "search by a learned potential (OrbMol-v2) plus a model of solvation, 4 runs (13 to 19 atoms): 90 to 310 s each on 16 vCPUs (AMD EPYC, Intel Xeon).", "relaxation of the lowest candidates by B3LYP-D4 in C-PCM water, in PySCF (19 atoms): 268 s on 8 vCPUs (AMD EPYC).", "vibrations by B3LYP-D4 in C-PCM water, in PySCF (19 atoms): 309 s on 16 vCPUs (Intel Xeon).", "relaxation of the lowest candidates by B3LYP-D4 in C-PCM water, in PySCF, 4 runs (3 to 13 atoms): 17 to 119 s each on 4 vCPUs (AMD EPYC).", "vibrations by B3LYP-D4 in C-PCM water, in PySCF, 4 runs (3 to 13 atoms): 7 to 189 s each on 4 vCPUs (AMD EPYC, Intel Xeon).", "search by a learned potential (OrbMol-v2) plus a model of solvation, 2 runs (3 to 9 atoms): 10 to 208 s each on 4 vCPUs (AMD EPYC).", "def2-TZVPD single points in PySCF, in four functionals in SMD water, and in ωB97M-V also in C-PCM and a vacuum, 5 runs (3 to 19 atoms): 18 to 673 s each on 4 vCPUs (AMD EPYC, Intel Xeon)."]}